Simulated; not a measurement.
{"subject": "AlP with C on 1.56% of the P sites (3.8×10²⁰ cm⁻³)", "series": ["Dopants on 1.56% of the P sites of AlP (3.8×10²⁰ cm⁻³)", "C on P in AlP"], "host": {"name": "AlP", "space_group": "F-43m", "conventional_vectors_ang": {"a": [5.478, 0.0, 0.0], "b": [0.0, 5.478, 0.0], "c": [0.0, 0.0, 5.478]}, "about": "Its lattice was relaxed beforehand in our DFT code, with r²SCAN.", "conduction_edge_at": "X", "valence_edge_at": "Γ"}, "cell": {"about": "One neutral dopant in a periodic cell with the undoped lattice, so the dopants form an ordered array, all of them substitutional, with no pairs, clusters or compensating defects. It doesn't show whether so much can be dissolved, or how much of it would be active in a real sample. In particular, one neutral dopant can't form a negative DX centre by taking another's electron.", "formula": "Al64P63C", "nearest_dopants_apart_ang": 15.5, "vectors_ang": [[0.0, 10.957, 10.957], [10.957, 0.0, 10.957], [10.957, 10.957, 0.0]]}, "structure": {"method": "r²SCAN in VASP 6.6.1 (our patched build), on a k-mesh of 3×3×3, through Γ, with our own optimiser. PBEsol first relaxed 6 starts with no symmetry in a cell of 64 atoms: the dopant on its site, with its neighbours moved out or in, with a bond broken in either of two ways, and shaken. r²SCAN then relaxed the lowest few there, each with the symmetry that it nearly had, and the best once more with no symmetry and a bond stretched. The lowest, and up to three others that might be lower at this concentration, were then relaxed in this cell. A form with less symmetry is taken only if it's lower by about 0.03 eV. In r²SCAN, a dopant whose valence differs from the replaced atom's began with a moment, and unless one is given lost it, or was lower without it. A hybrid's own relaxation, which wasn't run, might trap a carrier that this leaves free.", "site": "P site, beside 4 Al", "point_group": "-43m", "keeps_the_site's_symmetry": true, "dopant's_move_ang": 0.0, "bonds_ang": ["Al 2.012", "Al 2.012", "Al 2.012", "Al 2.012"], "the_replaced_atom's_bonds_ang": ["Al 2.372", "Al 2.372", "Al 2.372", "Al 2.372"], "atoms_near_the_dopant_ang": ["C 0.000 0.000 0.000", "Al -1.162 1.162 1.162", "Al 1.162 -1.162 1.162", "Al -1.162 -1.162 -1.162", "Al 1.162 1.162 -1.162", "P 2.684 2.684 -0.018", "P -2.684 -2.684 -0.018", "P 2.684 -0.018 2.684", "P 0.018 -2.684 2.684", "P -2.684 -0.018 -2.684", "P 0.018 2.684 -2.684", "P -0.018 2.684 2.684", "P -2.684 0.018 2.684", "P -2.684 2.684 0.018", "P -0.018 -2.684 -2.684", "P 2.684 0.018 -2.684", "P 2.684 -2.684 0.018"]}, "lattice_strain": {"method": "r²SCAN in VASP 6.6.1 (our patched build): the doped cell's stress, less the undoped cell's and corrected for the plane waves' cutoff and the forces left on its atoms, over the host's stiffness. This is the strain that would free the cell, to first order, averaged over the dopant's orientations. It includes the free carriers' own effect. The bands below are at the undoped lattice, and the gap's further change is the undoped host's under this strain, in r²SCAN.", "known_error": "Against measured lattices, for 17 dopants in Si, Ge, diamond, GaAs, GaSb and two oxides, the median error in the strain over the dopants' density was 0.25 Å³, or 9%, with every sign right, which passed our check. In those oxides, Nb's in SrTiO₃ was 1% too large, and Sn's in In₂O₃ 37% too small. It has no layered host.", "mean_linear_strain_percent": -0.267, "linear_strain_over_the_dopants'_density_ang3": -7.03, "gap's_further_change_eV": -0.014}, "bands": {"method": "Each method is a self-consistent run in VASP 6.6.1 (our patched build) on the structure above, with a Gaussian smearing of 0.08 eV and no spin–orbit coupling. Our own script unfolds its orbitals by projecting them on the host's Bloch states. A doped cell's band edge is where most of the weight of the host's edge state has gone, so the dopant's own states may lie in the gap beyond it. Where the dopant splits degenerate states, an edge or valley is the mean of those that fold onto one k-point of the cell. Changes are from the same cell with no dopant, and an edge's own shift is against the mean potential at the cores of the host's atoms beyond the dopant's neighbours. A share on an atom is that of the weight within all the atoms' spheres. Carriers count as free where over half of their orbital (or 35%, if that gives a whole number of them) lies on the host's few states nearest the edge, or nearly all on its nearest dozen, and the edge itself holds some. Two filled orbitals that share one such state evenly count as one. The plane waves reach 430 eV, with the PAW files Al_GW, C_GW and P_GW. The undoped host's Fermi surface for that many carriers comes from fine k-meshes of its primitive cell, in the same method, at 0 K, and gives the rigid bands' values. The unfolded band's shift and slope at 4 pairs of k-points then give the values with the dopant, and those with the same carriers in a uniform background in its place. Those points lie away from the array's Bragg planes, on HSE06's surface for the nearest of 0.5, 1, 2 or 3 carriers in the cell. An ordered array also slows an orbital just by mixing in the host's states that it folds nearby, as a random alloy wouldn't. So the slope is divided by that which the same mixture of up to 14 of the nearest would have in the rigid bands. The Fermi level and the edges keep the array's repulsion between those states, except among nearly level ones, whose mean is taken. The optical mass is ne²/ε₀ωp², with ωp unscreened, so a measured plasma edge lies lower by about √ε∞. It has no enhancement by phonons. None of these functionals has the carriers' dynamical screening, which narrows a real doped crystal's gap, and only the hybrid has part of their exchange. The array folds host states near the valence edge onto each other, and the dopant's self-consistent potential mixes them. The scattering potential is the root-mean-square matrix element between those that first become nearly level, about 0.12 eV from the edge and 0.50 Å⁻¹ apart, times the cell's volume. Where a second band is nearly level at the same wavevector, the mean includes the element with it too, which may be zero by symmetry. In the Born approximation the rate of scattering between them goes as its square. It isn't a mobility, and says nothing of scattering between other states. It's left out where the dopant mixes them strongly with further levels.", "known_error": "The masses missed our check against measured plasma energies: for 10 pairs of host and dopant, HSE06's median error was 32%, and the meta-GGAs' 19 to 34%. In HSE06, Mo in In₂O₃ got no mass, and counts as a miss. P in Ge was within 1%, Sn in In₂O₃ about 10% too light, C in GaAs 45% too heavy, and Nb in SrTiO₃ 65% too light. Two labs' masses for Al in ZnO themselves differ by a factor of 1.8. The rise of the absorption edge, or of the Fermi level over the valence edge, missed our check: for 10 donors in oxides and GaN, HSE06's was always above the measured one, by a median of 0.24 eV, or 82%, and the meta-GGAs' by 0.23 to 0.29 eV. It had the right order in 39 of the 41 pairs of one lab's samples that differ by over 0.05 eV. The gap's narrowing by carriers missed our check: for Si in β-Ga₂O₃ and Zn in GaAs, HSE06 gave only about 12% of that inferred from measurements, and the meta-GGAs about 5%. In our tests on F in ZnO and Al in Si, a cutoff of 620 eV with finer grids moved the meta-GGAs' change of gap, Fermi level and mass by at most 1%. For Al in 54 atoms of Si, a finer k-mesh moved HSE06's by 3%, 1% and under 1%. The array's shape matters. For 147 dopants in two shapes of cell, scaled to one concentration, r²SCAN's change of gap differed by a median of 0.012 eV (28% of it), and for one in ten by over 0.04 eV, or more than its own size. Between two shapes of cell, for 120 donors and acceptors in r²SCAN, the dopant's effect on the Fermi level differed by a median of 0.006 eV (2% of its depth), and for one in ten by over 0.04 eV (9%). Its effect on the mass differed by under 4% of the mass for nine in ten.", "r²SCAN, a meta-GGA": {"k_mesh": "5×5×5, through Γ", "spin": "It was run without spin.", "outcome": "Each dopant gives 1 free hole to the host's valence band, or 3.8×10²⁰ cm⁻³.", "undoped_gap_eV": 1.933, "gap_change_eV": -0.009, "conduction_edge": {"shift_eV": 0.033, "weight_kept_percent": 100, "on_the_dopant_percent": 0.3, "split_between": [{"shift_eV": 0.018, "weight_percent": 67}, {"shift_eV": 0.061, "weight_percent": 33}]}, "valence_edge": {"shift_eV": 0.042, "weight_kept_percent": 99, "on_the_dopant_percent": 1.5}, "free_holes": {"with_the_dopant": {"fermi_level_below_the_valence_edge_eV": 0.077, "fermi_level_below_the_conduction_edge_eV": 2.001, "optical_mass_in_electron_masses": 0.626, "unscreened_plasma_energy_eV": 0.915}, "undoped_in_a_uniform_background": {"gap_change_eV": 0.013, "fermi_level_below_the_valence_edge_eV": 0.08, "optical_mass_in_electron_masses": 0.615, "unscreened_plasma_energy_eV": 0.923}, "undoped_with_rigid_bands": {"fermi_level_below_the_valence_edge_eV": 0.08, "optical_mass_in_electron_masses": 0.614, "unscreened_plasma_energy_eV": 0.924, "states_at_the_fermi_level_per_eV_cm3": 6.9e+21}, "rigid_bands'_change_with_spin_orbit_coupling": {"fermi_level's_depth_eV": 0.019, "optical_mass_percent": 9}}, "band_at_the_fermi_surface": {"slope_over_the_undoped_band's": 0.98, "at_each_pair_of_k_points": [0.98, 0.98, 0.98, 0.98], "with_only_the_seven_nearest_put_down_to_the_array": 0.98, "with_the_array's_own_slowing": 0.97, "weight_kept_percent": 98, "on_the_dopant_percent": 1.4, "mostly_in_its_shell": "p", "on_the_replaced_atom_when_undoped_percent": 1.3}, "scattering_potential_for_holes_eV_ang3": 11.0}, "TASK, a meta-GGA made for band gaps": {"k_mesh": "5×5×5, through Γ", "spin": "It was run without spin.", "outcome": "Each dopant gives 1 free hole to the host's valence band, or 3.8×10²⁰ cm⁻³.", "undoped_gap_eV": 2.492, "gap_change_eV": -0.012, "conduction_edge": {"shift_eV": 0.035, "weight_kept_percent": 100, "on_the_dopant_percent": 0.3, "split_between": [{"shift_eV": 0.02, "weight_percent": 66}, {"shift_eV": 0.067, "weight_percent": 33}]}, "valence_edge": {"shift_eV": 0.047, "weight_kept_percent": 99, "on_the_dopant_percent": 1.6}, "free_holes": {"with_the_dopant": {"fermi_level_below_the_valence_edge_eV": 0.078, "fermi_level_below_the_conduction_edge_eV": 2.559, "optical_mass_in_electron_masses": 0.619, "unscreened_plasma_energy_eV": 0.921}, "undoped_in_a_uniform_background": {"gap_change_eV": 0.015, "fermi_level_below_the_valence_edge_eV": 0.082, "optical_mass_in_electron_masses": 0.607, "unscreened_plasma_energy_eV": 0.929}, "undoped_with_rigid_bands": {"fermi_level_below_the_valence_edge_eV": 0.082, "optical_mass_in_electron_masses": 0.606, "unscreened_plasma_energy_eV": 0.93, "states_at_the_fermi_level_per_eV_cm3": 6.8e+21}}, "band_at_the_fermi_surface": {"slope_over_the_undoped_band's": 0.98, "at_each_pair_of_k_points": [0.98, 0.98, 0.98, 0.98], "with_only_the_seven_nearest_put_down_to_the_array": 0.98, "with_the_array's_own_slowing": 0.97, "weight_kept_percent": 98, "on_the_dopant_percent": 1.6, "mostly_in_its_shell": "p", "on_the_replaced_atom_when_undoped_percent": 1.3}, "scattering_potential_for_holes_eV_ang3": 11.0}, "LAK, a meta-GGA made for gaps and bonding": {"k_mesh": "5×5×5, through Γ", "spin": "It was run without spin.", "outcome": "Each dopant gives 1 free hole to the host's valence band, or 3.8×10²⁰ cm⁻³.", "undoped_gap_eV": 2.398, "gap_change_eV": -0.011, "conduction_edge": {"shift_eV": 0.034, "weight_kept_percent": 100, "on_the_dopant_percent": 0.3}, "valence_edge": {"shift_eV": 0.045, "weight_kept_percent": 99, "on_the_dopant_percent": 1.7}, "free_holes": {"with_the_dopant": {"fermi_level_below_the_valence_edge_eV": 0.076, "fermi_level_below_the_conduction_edge_eV": 2.464, "optical_mass_in_electron_masses": 0.661, "unscreened_plasma_energy_eV": 0.89}, "undoped_in_a_uniform_background": {"gap_change_eV": 0.013, "fermi_level_below_the_valence_edge_eV": 0.08, "optical_mass_in_electron_masses": 0.648, "unscreened_plasma_energy_eV": 0.899}, "undoped_with_rigid_bands": {"fermi_level_below_the_valence_edge_eV": 0.08, "optical_mass_in_electron_masses": 0.647, "unscreened_plasma_energy_eV": 0.9, "states_at_the_fermi_level_per_eV_cm3": 7e+21}}, "band_at_the_fermi_surface": {"slope_over_the_undoped_band's": 0.98, "at_each_pair_of_k_points": [0.97, 0.98, 0.98, 0.98], "with_only_the_seven_nearest_put_down_to_the_array": 0.98, "with_the_array's_own_slowing": 0.96, "weight_kept_percent": 98, "on_the_dopant_percent": 1.6, "mostly_in_its_shell": "p", "on_the_replaced_atom_when_undoped_percent": 1.3}, "scattering_potential_for_holes_eV_ang3": 12.0}, "no_result": {"HSE06": "It wasn't run in this cell."}, "agreement": "The methods agree on the number of free carriers. At the undoped lattice the gap changes by no more than 0.01 eV in r²SCAN, and narrows in TASK and LAK. Against the rigid bands', the optical mass changes by no more than 8% in r²SCAN, TASK and LAK."}, "run_times": ["PBEsol relaxation of a doped cell in VASP, 6 runs (64 atoms): 176 to 463 s each on 8 vCPUs (AMD EPYC, Intel Xeon).", "r²SCAN relaxation of a doped cell in VASP (64 atoms): 553 s on 16 vCPUs (Intel Xeon).", "r²SCAN relaxation of a doped cell in VASP, 2 runs (64 to 128 atoms): 1,097 to 1,596 s each on 32 vCPUs (AMD EPYC, Intel Xeon).", "r²SCAN bands of the doped cell in VASP (128 atoms): 2,187 s on 32 vCPUs (AMD EPYC).", "r²SCAN stress of the doped cell in VASP (128 atoms): 2,381 s on 32 vCPUs (AMD EPYC).", "r²SCAN stress of the undoped cell in VASP (128 atoms): 3,557 s on 32 vCPUs (AMD EPYC).", "r²SCAN bands of the undoped cell in VASP (128 atoms): 2,877 s on 32 vCPUs (AMD EPYC).", "r²SCAN bands of the undoped cell with carriers in a uniform background in VASP (128 atoms): 2,531 s on 32 vCPUs (Intel Xeon).", "TASK bands of the doped cell in VASP (128 atoms): 3,529 s on 32 vCPUs (AMD EPYC).", "TASK bands of the undoped cell in VASP (128 atoms): 2,185 s on 32 vCPUs (Intel Xeon).", "TASK bands of the undoped cell with carriers in a uniform background in VASP (128 atoms): 3,862 s on 32 vCPUs (AMD EPYC).", "LAK bands of the doped cell in VASP (128 atoms): 3,212 s on 32 vCPUs (AMD EPYC).", "LAK bands of the undoped cell in VASP (128 atoms): 2,476 s on 32 vCPUs (AMD EPYC).", "LAK bands of the undoped cell with carriers in a uniform background in VASP (128 atoms): 2,652 s on 32 vCPUs (AMD EPYC)."]}